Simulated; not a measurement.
{"formula": "Gd3Mg3AuTl2", "space_group": "P-62m", "property": "Mössbauer parameters", "of": {"nucleus": "155Gd"}, "method": {"name": "r²SCAN", "program": "dft", "known_error": "In our tests its isomer shifts missed 17 measured ones by 0.02 mm/s on average, of a range of 0.7."}, "notes": ["The parameters are for atoms at rest. Velocities are for the γ ray of 86.5 keV. The coupling is eQVzz, for the ground level's tabulated quadrupole moment Q of +1270 mb (Stone, IAEA, INDC(NDS)-0833, 2021).", "The isomer shift is against a source in SmPd₃, from the density at the nucleus by a straight line that is fitted to the measured shifts of 17 sites. Thirteen of those sites are in closely related silicides, and none is in an oxide. In our tests on three metals, Vzz was 0.4 to 1.6 times the measured one.", "Spin–orbit coupling is left out, which can move the gradients at and beside Gd, Au and Tl. In our tests it moved some heavy elements' by next to nothing, and Bi's in Bi₂Se₃ by over half.", "The gradients are those of the magnetic state, whose order, uneven filling of the orbitals or slight distortion can give a site a gradient or an asymmetry that the structure's symmetry forbids.", "A range runs over a site's atoms, which the magnetic state makes differ.", "The remaining notes are on the crystal's structure and ground state.", "r²SCAN can choose the wrong magnetic order in a metal."], "structure": {"cell": {"a": 7.567, "c": 4.521}, "sites": [["Gd", "3f", 0.4085, 0, 0], ["Mg", "3g", 0.7656, 0, 0.5], ["Au", "1a", 0, 0, 0], ["Tl", "2d", "1/3", "2/3", 0.5]], "relaxed_in": "r²SCAN", "starting_structure": "a calculated one from the Open Quantum Materials Database"}, "values": {"sites": {"Gd": {"isomer_shift_mm_per_s": 0.42, "quadrupole_coupling_mm_per_s": -3.2, "Vzz_1e21_V_per_m2": -7.27, "asymmetry": {"from": 0.67, "to": 0.71}, "Vzz_axis": "at right angles to c"}}}, "ground_state": {"method": "r²SCAN", "program": "dft", "energy_above_hull_meV_per_atom": 0, "magnetic_order": "antiferromagnetic"}, "notes_on_the_results": {"notes": ["No hyperfine field is given, since in our tests at Eu and Gd its contact part was 3 to 8 times the whole measured field."]}, "run_times": {"this_property": ["r²SCAN single point with electric field gradients, 2 runs (18 atoms, spin-polarised): 3.4 min (240 k-points) and 8.9 min (576 k-points) on 16 vCPUs (Intel Xeon)."]}}